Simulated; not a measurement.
{"material": "amorphous SiO₂/largely crystalline HfO₂ with an oxide layer of 75% Al and 25% Ba", "family": "dipole layers between amorphous silica and largely crystalline hafnia", "design": {"dopant": "Ba", "codopant": "Al", "share": 75}, "added_cations_1e14_per_cm2": {"Al": 5.44, "Ba": 1.81}, "method": "Learned potentials made this structure. NEP89 quenched the two films, and PET-MAD relaxed them, and then, with every mass set to 25 u, melted the middle of the stack at 5000 K, held it at 3200 K for 4.5 ps, cooled it to 1400 K in 9 ps and then to 100 K, and relaxed it. r²SCAN at 500 eV (PAW, Γ point, dipole correction) then relaxed it for up to 12 steps, towards 0.12 eV/Å. Atoms tagged 0 stayed where the potentials put them, and those tagged 2 moved as one body. The undoped stacks' and crystalline oxides' values were calculated beforehand in the DFT code, with the same PAW files. A threshold shift is the vacuum step of a blank, which is the same stack with a layer of HfO₂, less this stack's.", "check_against_measurements": "This method missed its check: for six elements, differences between mean shifts were 0.32 V off, where 0.25 was allowed and predicting no change gives 0.44. That supports a large change's direction, and not its size. The other quantities are unchecked. Measured with Al alone, in other stacks: +40 mV for each 10¹⁴/cm² (Suarez-Segovia et al., IEEE Electron Device Letters), and +0.12 V for 0.56 nm of its oxide (Zheng et al., IEEE Transactions on Electron Devices, 2022). No measured shift was compared for Ba.", "limits": "There is no silicon channel, gate metal or fixed charge, and the layer was put at the interface by hand. The potentials have no explicit long-range electrostatics. PET-MAD's energies favour large dipoles more than r²SCAN's do, so it probably exaggerates differences between layers. The slab's free faces can set its gap. The melt's height is fixed by an assumed volume for each oxide, which the added thickness mostly repeats.", "note": "This is one small glass. Its step scatters from glass to glass by 0.6 to 1.2 V, depending on the layer, so only the mean of many is a prediction. A state's shares are as the DFT code divides it among the atoms, and another division would give other shares.", "zero_of_the_shifts": "The blank only adds HfO₂ to HfO₂, which should shift nothing, yet its vacuum step lies 0.26 ± 0.05 V from that of the stack with no layer, for an unknown cause. So the zero of these shifts is unsure by about that much, and those from the blank were mostly more negative than the measured ones.", "threshold_shift_of_all_cells_V": {"mean": -0.43, "standard_error": 0.08, "cells": 127, "mean_from_the_stack_with_no_layer": -0.165}, "r2SCAN": {"vacuum_step_hafnia_less_silica_eV": 0.054, "slab_gap_eV": 3.529, "highest_filled_state_shares": {"O": 0.95, "Si": 0.0, "Hf": 0.05, "Ba": 0.0, "Al": 0.0}, "lowest_empty_state_shares": {"O": 0.49, "Si": 0.02, "Hf": 0.45, "Ba": 0.02, "Al": 0.01}, "threshold_shift_V": -1.729, "largest_force_left_eV_per_angstrom": 0.107, "dopants": {"Al": {"effective_coordination_number": 4.48, "oxygen_bond_angstrom": 1.819, "share_of_its_oxygens_on_Si": 0.42, "share_of_its_oxygens_on_Hf": 0.58}, "Ba": {"effective_coordination_number": 6.93, "oxygen_bond_angstrom": 2.85, "share_of_its_oxygens_on_Si": 0.62, "share_of_its_oxygens_on_Hf": 0.44}}, "Si_O_Si_bridges": 41, "oxygens_on_one_Si": 14, "O_O_bonds": 0}, "structure_from_the_learned_potentials": {"cell_angstrom": [10.5, 10.5, 29.0], "elements": "O O O Si O O O Si Si Si O O O O Si O O O O O O O O O O Si Si O O O Si Si O Si O O Si O O O Si Si Si O Si O O Si O O O O O O O O Si O Si O O Si Si O Si O Si Si O Si O O O Hf O O Hf O O Hf O O O Hf O O Hf Hf Hf O O Hf Hf O O O Hf Hf O O O O O O O Hf O Hf Hf Hf O O O O O O O Hf O O Hf O O Hf O Hf O O O Hf Hf O Hf O O O O O O O O Hf Hf O O O Ba O O O O O Al O Al O Al Ba Al Al Al O O", "tags": "1001110110101101100000101001101011100010000010100111001000101100001101112212211111121222211122112122221221111212122211112211211111112121122221211111111111111111111", "positions_angstrom": [[8.858, 10.199, 11.8], [8.244, 7.063, 5.245], [1.873, 1.411, 7.064], [2.438, 2.121, 15.274], [3.284, 0.726, 15.139], [2.239, 6.063, 10.215], [1.326, 9.439, 7.333], [7.222, 6.299, 10.939], [10.279, 2.902, 9.647], [7.905, 9.722, 8.54], [7.532, 2.009, 11.641], [9.821, 8.393, 6.523], [8.121, 7.622, 11.258], [2.862, 10.429, 12.516], [4.308, 3.884, 6.453], [1.12, 8.556, 12.149], [6.002, 3.247, 9.923], [9.495, 9.501, 8.87], [7.973, 9.884, 5.33], [5.726, 4.216, 5.73], [7.394, 2.097, 5.597], [3.8, 10.243, 7.558], [9.22, 1.719, 13.521], [7.485, 3.846, 7.646], [7.38, 5.923, 9.381], [7.238, 3.66, 6.034], [0.405, 1.994, 6.813], [2.17, 8.39, 14.559], [7.516, 4.798, 11.74], [1.698, 5.361, 7.8], [2.67, 4.724, 13.867], [2.68, 9.256, 8.181], [3.664, 3.931, 10.614], [2.561, 9.168, 11.511], [9.986, 1.898, 10.873], [7.784, 0.582, 7.659], [1.443, 4.853, 6.27], [3.001, 4.612, 5.759], [5.574, 3.415, 12.561], [8.394, 4.509, 5.255], [8.338, 4.94, 8.504], [3.43, 1.327, 7.454], [1.965, 6.646, 8.739], [0.536, 7.417, 8.796], [7.65, 9.21, 11.369], [4.382, 4.26, 8.057], [9.221, 4.134, 9.59], [0.031, 8.687, 7.926], [7.431, 8.528, 7.502], [2.453, 9.479, 9.86], [1.78, 5.486, 14.968], [3.767, 8.17, 11.909], [0.649, 3.451, 6.177], [0.347, 5.81, 5.466], [7.093, 9.686, 9.904], [4.195, 2.248, 6.366], [9.213, 5.822, 5.781], [9.158, 5.789, 7.408], [6.663, 3.335, 11.387], [9.852, 1.128, 5.933], [1.891, 4.652, 12.424], [0.682, 8.563, 13.737], [8.248, 0.815, 6.106], [3.086, 7.684, 8.12], [8.273, 8.459, 6.086], [10.147, 2.132, 8.209], [2.206, 4.566, 10.821], [4.469, 3.312, 9.368], [3.798, 1.894, 8.926], [8.984, 1.303, 11.992], [1.191, 3.588, 10.028], [5.782, 6.565, 11.621], [9.161, 1.011, 21.479], [5.237, 9.847, 22.18], [0.942, 6.709, 19.71], [3.963, 2.705, 23.378], [5.436, 6.168, 21.867], [7.533, 3.841, 17.834], [9.445, 7.819, 21.05], [0.98, 5.268, 18.34], [5.16, 4.074, 17.5], [8.402, 0.878, 15.896], [0.343, 0.537, 16.995], [2.857, 7.73, 23.124], [7.798, 8.714, 15.804], [1.069, 4.381, 21.685], [5.33, 2.635, 21.837], [7.79, 0.968, 23.016], [0.399, 6.377, 21.667], [6.435, 9.416, 12.381], [7.103, 7.157, 20.717], [9.01, 3.338, 19.133], [2.616, 4.384, 22.987], [3.418, 9.685, 23.573], [8.911, 3.765, 21.136], [2.543, 6.058, 17.426], [10.498, 2.579, 21.944], [1.295, 2.056, 18.155], [6.036, 8.116, 22.669], [6.885, 5.955, 23.365], [3.823, 4.288, 21.342], [6.351, 4.353, 21.46], [2.672, 2.554, 16.805], [8.751, 9.489, 22.978], [1.162, 8.325, 22.215], [7.518, 10.485, 17.436], [5.767, 9.074, 17.176], [4.248, 10.247, 17.993], [6.076, 7.824, 19.082], [8.012, 7.589, 22.539], [7.41, 6.761, 18.022], [9.159, 2.638, 23.497], [5.196, 2.73, 19.651], [1.486, 2.714, 23.55], [1.587, 6.139, 23.428], [1.141, 0.722, 22.009], [2.989, 8.748, 17.126], [9.182, 7.469, 19.024], [0.131, 9.934, 14.354], [8.536, 5.916, 15.844], [10.248, 9.818, 21.416], [3.89, 7.758, 21.466], [0.147, 2.258, 19.809], [4.133, 4.4, 19.209], [6.174, 0.025, 23.755], [5.863, 5.274, 13.45], [10.212, 7.853, 17.197], [2.398, 0.335, 18.622], [5.169, 6.725, 16.25], [3.17, 6.956, 15.848], [1.091, 9.399, 17.768], [0.063, 9.372, 19.442], [7.923, 4.281, 22.863], [5.036, 9.531, 19.621], [6.454, 0.906, 21.451], [7.799, 1.606, 18.683], [7.891, 9.084, 18.884], [6.684, 2.72, 23.346], [9.315, 6.014, 22.875], [3.84, 0.908, 21.502], [4.042, 5.996, 23.386], [6.771, 5.295, 16.719], [2.716, 1.104, 23.148], [0.851, 2.126, 14.938], [6.367, 7.149, 13.985], [3.969, 5.72, 13.915], [9.843, 4.392, 14.384], [5.685, 1.12, 17.29], [3.138, 3.226, 14.272], [4.79, 8.981, 14.452], [9.467, 5.405, 19.049], [10.161, 7.409, 14.239], [5.311, 8.114, 12.747], [6.666, 4.267, 14.914], [9.129, 7.557, 15.688], [4.962, 6.184, 19.579], [3.244, 9.814, 14.118], [6.217, 1.461, 14.291], [10.009, 0.901, 15.053], [6.09, 8.185, 15.526], [6.226, 2.615, 18.2], [10.469, 3.563, 17.572], [2.188, 3.872, 19.057]]}, "structure_after_r2SCAN": {"cell_angstrom": [10.5, 10.5, 29.0], "elements": "O O O Si O O O Si Si Si O O O O Si O O O O O O O O O O Si Si O O O Si Si O Si O O Si O O O Si Si Si O Si O O Si O O O O O O O O Si O Si O O Si Si O Si O Si Si O Si O O O Hf O O Hf O O Hf O O O Hf O O Hf Hf Hf O O Hf Hf O O O Hf Hf O O O O O O O Hf O Hf Hf Hf O O O O O O O Hf O O Hf O O Hf O Hf O O O Hf Hf O Hf O O O O O O O O Hf Hf O O O Ba O O O O O Al O Al O Al Ba Al Al Al O O", "tags": "1001110110101101100000101001101011100010000010100111001000101100001101112212211111121222211122112122221221111212122211112211211111112121122221211111111111111111111", "positions_angstrom": [[8.794, 10.192, 11.768], [8.244, 7.063, 5.245], [1.873, 1.411, 7.064], [2.344, 2.085, 15.184], [3.148, 0.657, 15.089], [2.217, 6.052, 10.21], [1.326, 9.439, 7.333], [7.149, 6.315, 10.876], [10.267, 2.889, 9.641], [7.905, 9.722, 8.54], [7.536, 2.02, 11.502], [9.821, 8.393, 6.523], [8.049, 7.62, 11.247], [2.745, 10.425, 12.443], [4.308, 3.884, 6.453], [1.002, 8.576, 11.986], [5.993, 3.258, 9.838], [9.495, 9.501, 8.87], [7.973, 9.884, 5.33], [5.726, 4.216, 5.73], [7.394, 2.097, 5.597], [3.8, 10.243, 7.558], [9.137, 1.732, 13.455], [7.485, 3.846, 7.646], [7.373, 5.945, 9.329], [7.238, 3.66, 6.034], [0.405, 1.994, 6.813], [2.0, 8.335, 14.389], [7.426, 4.812, 11.674], [1.698, 5.361, 7.8], [2.508, 4.67, 13.827], [2.68, 9.256, 8.181], [3.634, 3.936, 10.604], [2.456, 9.184, 11.422], [10.003, 1.876, 10.862], [7.784, 0.582, 7.659], [1.443, 4.853, 6.27], [3.001, 4.612, 5.759], [5.501, 3.348, 12.418], [8.394, 4.509, 5.255], [8.338, 4.94, 8.504], [3.43, 1.327, 7.454], [1.965, 6.646, 8.739], [0.536, 7.417, 8.796], [7.582, 9.206, 11.35], [4.382, 4.26, 8.057], [9.204, 4.124, 9.6], [0.031, 8.687, 7.926], [7.431, 8.528, 7.502], [2.388, 9.546, 9.799], [1.594, 5.388, 14.939], [3.66, 8.169, 11.748], [0.649, 3.451, 6.177], [0.347, 5.81, 5.466], [7.057, 9.685, 9.875], [4.195, 2.248, 6.366], [9.213, 5.822, 5.781], [9.158, 5.789, 7.408], [6.64, 3.324, 11.302], [9.852, 1.128, 5.933], [1.749, 4.596, 12.37], [0.529, 8.553, 13.564], [8.248, 0.815, 6.106], [3.086, 7.684, 8.12], [8.273, 8.459, 6.086], [10.147, 2.132, 8.209], [2.161, 4.548, 10.794], [4.445, 3.316, 9.364], [3.798, 1.894, 8.926], [8.945, 1.294, 11.939], [1.184, 3.58, 9.957], [5.668, 6.574, 11.448], [8.806, 1.012, 21.158], [4.883, 9.849, 21.859], [0.603, 6.726, 19.354], [3.609, 2.706, 23.057], [5.082, 6.17, 21.546], [7.281, 3.812, 17.526], [9.105, 7.812, 20.731], [0.675, 5.303, 17.952], [4.92, 4.146, 17.219], [8.23, 0.872, 15.739], [0.106, 0.51, 16.755], [2.502, 7.732, 22.803], [7.621, 8.696, 15.57], [0.714, 4.382, 21.364], [4.976, 2.636, 21.516], [7.436, 0.97, 22.695], [0.045, 6.379, 21.346], [6.333, 9.408, 12.31], [6.757, 7.162, 20.411], [8.734, 3.328, 18.835], [2.262, 4.385, 22.666], [3.063, 9.687, 23.252], [8.568, 3.766, 20.806], [2.508, 5.975, 17.354], [10.144, 2.581, 21.623], [1.039, 2.081, 17.915], [5.682, 8.118, 22.348], [6.531, 5.957, 23.044], [3.469, 4.29, 21.021], [5.997, 4.355, 21.139], [2.599, 2.517, 16.712], [8.396, 9.491, 22.657], [0.808, 8.327, 21.894], [7.274, 10.535, 17.259], [5.547, 9.161, 16.903], [4.001, 10.329, 17.708], [5.78, 7.829, 18.789], [7.657, 7.591, 22.218], [7.172, 6.788, 17.757], [8.805, 2.64, 23.176], [4.808, 2.758, 19.317], [1.131, 2.715, 23.229], [1.233, 6.141, 23.107], [0.786, 0.724, 21.688], [2.787, 8.726, 16.916], [8.937, 7.473, 18.715], [0.007, 9.928, 14.195], [8.367, 5.905, 15.624], [9.894, 9.82, 21.095], [3.536, 7.76, 21.145], [-0.158, 2.217, 19.504], [3.76, 4.472, 18.859], [5.82, 0.027, 23.434], [5.668, 5.244, 13.269], [10.059, 7.79, 16.904], [2.13, 0.324, 18.368], [4.985, 6.784, 16.12], [3.013, 6.945, 15.763], [0.874, 9.389, 17.547], [-0.231, 9.366, 19.142], [7.568, 4.283, 22.542], [4.774, 9.56, 19.323], [6.1, 0.908, 21.13], [7.481, 1.639, 18.484], [7.643, 9.092, 18.628], [6.33, 2.722, 23.025], [8.961, 6.016, 22.554], [3.486, 0.91, 21.181], [3.687, 5.998, 23.065], [6.566, 5.315, 16.493], [2.362, 1.106, 22.827], [0.767, 2.096, 14.841], [6.172, 7.099, 13.837], [3.784, 5.685, 13.81], [9.655, 4.332, 14.242], [5.454, 1.184, 16.992], [3.056, 3.18, 14.179], [4.628, 8.959, 14.268], [9.195, 5.385, 18.734], [9.978, 7.402, 13.984], [5.177, 8.112, 12.61], [6.49, 4.268, 14.709], [8.939, 7.543, 15.427], [4.669, 6.202, 19.284], [3.077, 9.772, 14.032], [6.034, 1.447, 14.189], [9.884, 0.871, 14.969], [5.921, 8.205, 15.344], [5.913, 2.671, 17.933], [10.208, 3.54, 17.231], [1.791, 3.914, 18.792]]}, "run_times": ["melt and quench of 2 cells with the learned potential PET-MAD, 64 runs (163 atoms): 2,420 to 5,878 s each on 4 vCPUs (AMD EPYC, Intel Xeon).", "r²SCAN relaxation, 127 runs (163 atoms): 106 to 1,000 s each on 16 vCPUs (AMD EPYC, Intel Xeon).", "HSE06 single point, 4 runs (163 atoms): 404 to 1,352 s each on 16 vCPUs (AMD EPYC, Intel Xeon)."]}